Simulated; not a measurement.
{"formula": "SbP5", "space_group": "Cm", "property": "lattice thermal conductivity", "of": {"temperature_K": 600}, "method": {"name": "the phonons' Boltzmann equation with three-phonon, four-phonon and isotope scattering, and wave-like tunnelling between branches, on forces from r²SCAN+rVV10", "program": "The DFT code, phono3py 4.13 and FourPhonon 1.3, with our own scripts for the force constants", "known_error": "In our test of r²SCAN+rVV10 near 300 K on 14 crystals of layers or chains, and none of molecules, it was typically a factor of 1.4 from the measured value, and mostly too high."}, "notes": ["Sb and P are ordered here on sites with like surroundings, over which a real sample may mix them at random. The conductivity is the ordered model's. Scattering by disorder is left out, so the disordered alloy's may be several times lower, above all where it mixes unlike masses.", "The conductivity is a mean over directions, for the perfect lattice as it is at 0 K, whether or not that survives to this temperature.", "The force constants were fitted to the forces in 244 randomly displaced supercells, with Born charges found by perturbation theory with r²SCAN.", "Across weak bonds the value is the least sure: in three layered crystals, other random supercells moved it by 11 to 24%, and the ratio of the best direction to the worst by up to 37%.", "The strongest bonds set the cubic forces' share, which says little of a loosely held atom.", "The carriers' medians are weighted by the heat that each mode carries, and that of the free path needn't be the product of the other two. These medians follow whichever modes still carry the heat, so more scattering can raise them.", "The carriers' speed along a direction is only its part that way, and the figures that name no direction are of the mean.", "Branches are counted from the lowest at each wavevector.", "The phonons' mesh has 2,090 wavevectors, and a listed mode's share of the heat is that of all its equivalent wavevectors together. The modes nearest Γ also stand for the longer waves that the mesh misses, so their shares, and those of the lowest frequencies, depend on the mesh. The four-phonon rates are sampled at random, so the lifetime and share of a mode that is scattered mostly that way can be far off.", "Tunnelling between branches is in the conductivity, and is left out of the shares of the heat and of the medians.", "An element's sites are numbered in the order in which the structure lists them.", "Wavevectors q are in the reciprocal axes of the conventional cell.", "The values leave out spin–orbit coupling.", "The remaining notes are on the crystal's structure and ground state.", "Without spin–orbit coupling, a narrow gap in r²SCAN+rVV10 of a compound of Sb, Te, Hg or Tl can be too wide as well as too narrow."], "structure": {"cell": {"a": 14.8, "b": 3.424, "c": 6.006, "beta": 113.41}, "sites": [["Sb", "2a", 0, 0, 0], ["P", "2a", 0.0287, 0, 0.5974], ["P", "2a", 0.32, 0, 0.1158], ["P", "2a", 0.3652, 0, 0.8025], ["P", "2a", 0.633, 0, 0.6382], ["P", "2a", 0.7139, 0, 0.0394]], "relaxed_in": "r²SCAN+rVV10", "starting_structure": "a calculated one from the Alexandria database"}, "values": {"conductivity_W_per_m_K": 3.1, "conductivity_by_axis_W_per_m_K": {"a": 1.5, "b": 7.5, "c": 0.56}, "principal_conductivities_W_per_m_K": [0.42, 1.5, 7.5], "isotopically_pure_conductivity_W_per_m_K": 3.2, "conductivity_in_100_nm_grains_W_per_m_K": 2.6, "conductivity_by_axis_within_one_100_nm_grain_W_per_m_K": {"a": 0.98, "b": 6.4, "c": 0.46}, "frequency_below_which_heat_is_carried_in_100_nm_grains_cm-1": {"50%": 96, "90%": 221}, "percent_of_heat_by_the_lowest_three_branches_in_100_nm_grains": 44, "lattice_thermal_diffusivity_mm2_per_s": 1.8, "isochoric_heat_capacity_MJ_per_m3_K": 1.71, "heat_carriers": {"median_free_path_nm": 11, "median_speed_km_per_s": 2.7, "median_lifetime_ps": 3.4, "percent_of_heat_capacity_that_carries_half_the_heat": 3.2}, "heat_carriers_along_the_best_direction": {"median_speed_km_per_s": 2.7, "median_lifetime_ps": 3.1, "percent_of_heat_capacity_that_carries_half_the_heat": 3.2}, "heat_carriers_along_the_worst_direction": {"median_speed_km_per_s": 0.78, "median_lifetime_ps": 3.6, "percent_of_heat_capacity_that_carries_half_the_heat": 1.5}, "frequency_below_which_heat_is_carried_cm-1": {"50%": 78, "90%": 200}, "percent_of_heat_by_frequency_cm-1": {"0 to 25": 14, "25 to 50": 22, "50 to 75": 11, "75 to 100": 12, "100 to 125": 12, "125 to 150": 6, "150 to 175": 7, "175 to 200": 6, "200 to 225": 3, "225 to 250": 3, "over 250": 5}, "percent_of_heat_by_branch": {"1": 8, "2": 22, "3": 21, "4": 8, "5": 8, "6": 12, "7 to 18": 21}, "modes_that_carry_the_most_heat": [{"branch": 3, "at": "q = (0, 1/19, 0)", "equivalent_wavevectors": 2, "frequency_cm-1": 34, "speed_km_per_s": 5.9, "lifetime_ps": 30, "percent_of_heat": 2.0}, {"branch": 3, "at": "q = (0, 1/19, 1/11)", "equivalent_wavevectors": 4, "frequency_cm-1": 35, "speed_km_per_s": 5.7, "lifetime_ps": 18, "percent_of_heat": 1.9}, {"branch": 3, "at": "q = (1/5, 1/19, −1/11)", "equivalent_wavevectors": 4, "frequency_cm-1": 39, "speed_km_per_s": 5.5, "lifetime_ps": 19, "percent_of_heat": 1.9}, {"branch": 2, "at": "q = (1/5, 0, −1/11)", "equivalent_wavevectors": 2, "frequency_cm-1": 16, "speed_km_per_s": 3.5, "lifetime_ps": 58, "percent_of_heat": 1.4}, {"branch": 2, "at": "q = (1/5, 1/19, 0)", "equivalent_wavevectors": 4, "frequency_cm-1": 19, "speed_km_per_s": 3.0, "lifetime_ps": 46, "percent_of_heat": 1.4}, {"branch": 2, "at": "q = (0, 1/19, 0)", "equivalent_wavevectors": 2, "frequency_cm-1": 17, "speed_km_per_s": 3.9, "lifetime_ps": 40, "percent_of_heat": 1.2}, {"branch": 3, "at": "q = (1/5, 0, 0)", "equivalent_wavevectors": 2, "frequency_cm-1": 18, "speed_km_per_s": 3.6, "lifetime_ps": 47, "percent_of_heat": 1.1}, {"branch": 3, "at": "q = (1/5, 1/19, 0)", "equivalent_wavevectors": 4, "frequency_cm-1": 41, "speed_km_per_s": 5.4, "lifetime_ps": 11, "percent_of_heat": 1.0}], "heat_capacity_weighted_anharmonic_linewidth_percent_of_frequency": 2.6, "that_linewidth_without_four_phonon_scattering_percent": 1.6, "cubic_forces_at_classical_thermal_displacements_percent_of_harmonic": 21, "four_phonon_percent_of_heat_carrying_phonons_scattering": 18, "tunnelling_percent_of_conductivity": 4}, "ground_state": {"method": "r²SCAN+rVV10", "program": "dft", "energy_above_hull_meV_per_atom": 100, "magnetic_order": "none"}, "notes_on_the_results": {"notes": ["The direction of the lowest principal value lies 2° from the normal to a and b.", "The conductivity would be 34% higher without four-phonon scattering, and 8% lower in the relaxation-time approximation.", "Our own correction for the longest sound waves, which phono3py's mesh samples poorly, gives 7% of the conductivity.", "The grains' walls are taken to scatter every phonon. The conductivity in grains includes 0.12 W/(m K) of tunnelling, which was calculated again with the walls' scattering added to the modes' widths. The values by axis within one grain include tunnelling.", "Tunnelling isn't calculated again for the mean values without four-phonon scattering and with one isotope of each element, but is held at 0.12 W/(m K).", "By the fitted force constants, the lowest optical mode at Γ is 64 cm⁻¹, with 66% of its kinetic energy on P (23% on P4 and 21% on P5) and 34% on Sb; and the lowest mode of the waves that double the cell, at q = (0, 0, 1/2), is 23 cm⁻¹, with 64% of its kinetic energy on Sb and 36% on P (16% on P3). Under 40 cm⁻¹ the fit can be off by tens of cm⁻¹, and can hide a weak instability. A mode can be low because its atoms are heavy, so these shares needn't show which atom is held most loosely.", "A separate calculation of its harmonic spectrum, by frozen waves, found no imaginary mode at its own wavevectors."]}, "run_times": {"this_property": ["Drawing of randomly displaced supercells: 2 s on 4 vCPUs (AMD EPYC).", "r²SCAN+rVV10 single point, 122 runs: from 4 s (24 atoms, 15 k-points) to 14 s (30 atoms, 12 k-points) on 16 vCPUs, summing to 15 min.", "r²SCAN+rVV10 single point, 126 runs: from 8 s (18 atoms, 15 k-points) to 17 s (30 atoms, 2×2×2 k-mesh) on 4 vCPUs (AMD EPYC), summing to 24 min.", "r²SCAN DFPT permittivity and Born charges with their ground state (6 atoms, 200 k-points, 720-point k-mesh for the density and further k-points of its own for the field's response): 58 s on 16 vCPUs (AMD EPYC).", "phono3py and FourPhonon, phonon Boltzmann transport with three-phonon scattering and randomly sampled four-phonon processes, after a fit of force constants to given forces (6 atoms, 2,090 three-phonon q-points): 5.5 min on 16 vCPUs (AMD EPYC).", "Together these used 7.4 vCPU-hours."]}}